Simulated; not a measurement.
{"formula": "NbCl4", "space_group": "C2/m", "property": "Bader charges", "method": {"name": "r²SCAN+rVV10, with Bader's analysis of the density", "program": "our DFT code", "known_error": "In our tests on over 100 crystals, our DFT code's and VASP's mean charges of an element differed by 0.01 e in the median, and by about 0.3 e at most, in perchlorates, where our DFT code's match a calculation with all the electrons."}, "notes": ["Sites are numbered by element in the order of the structure's list, and are given only where an element's atoms differ by 0.05 e or more.", "A Bader charge is not an oxidation state: in a salt it's usually smaller, and in an alloy it also counts how the atoms share the space.", "Our own script averages the atoms' charges, and gives any maximum of the density on a bond between two like atoms of a non-metal or metalloid to those atoms.", "The remaining notes are on the crystal's structure and ground state.", "The gap of a halide in r²SCAN+rVV10 is typically 25 to 35% too narrow, by our tests."], "values": {"mean_charges_e": {"Nb": 2.11, "Cl": -0.53}, "charges_of_unlike_sites_e": {"Cl1": -0.53, "Cl2": -0.58, "Cl3": -0.5}, "mean_basin_volumes_Å3": {"Nb": 11.9, "Cl": 27.4}}, "structure": {"cell": {"a": 11.724, "b": 6.801, "c": 8.185, "beta": 131.88}, "sites": [["Nb", "4g", 0, 0.2194, 0], ["Cl", "4i", 0.2175, 0, 0.1807], ["Cl", "4i", 0.3099, 0, 0.8416], ["Cl", "8j", 0.0308, 0.2448, 0.3087]], "relaxed_in": "r²SCAN+rVV10", "starting_structure": "a measured one from the Crystallography Open Database"}, "ground_state": {"method": "r²SCAN+rVV10", "program": "our DFT code", "energy_above_hull_meV_per_atom": 0, "magnetic_order": "none"}, "run_times": {"this_property": ["Our DFT code, r²SCAN+rVV10 single point with Bader charges (10 atoms, 180 k-points): 8 s on 16 vCPUs (AMD EPYC)."]}}